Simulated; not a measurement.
{"formula": "NiMn2SnO6", "space_group": "P1", "property": "Mössbauer parameters", "of": {"nucleus": "119Sn"}, "method": {"name": "r²SCAN", "program": "dft", "known_error": "In our tests its isomer shifts missed 27 measured ones by 0.12 mm/s on average, and its splittings were typically a quarter off, and too large for tin(II)."}, "notes": ["The parameters are for atoms at rest. Velocities are for the γ ray of 23.87 keV. They are calculated without the U, on the structure and in the magnetic order that r²SCAN+U gave. The splitting has the sign of eQVzz, for the excited level's tabulated quadrupole moment Q of −132 mb (Stone, IAEA, INDC(NDS)-0833, 2021).", "The hyperfine field rests on the calculated magnetic order, leaves out its orbital and dipolar parts, and isn't given as a value. At Sb in Pd₂MnSb it was 15% too large (Phys. Rev. C 13, OSTI 7362589).", "The isomer shift is against CaSnO₃ or SnO₂, from the density at the nucleus by a straight line that is fitted to the measured shifts of 27 sites. How well it ranks similar crystals hasn't been tested.", "Spin–orbit coupling is left out, which can move the gradients at and beside Sn. In our tests it moved some heavy elements' by next to nothing, and Bi's in Bi₂Se₃ by over half.", "The gradients are those of the magnetic state, whose order, uneven filling of the orbitals or slight distortion can give a site a gradient or an asymmetry that the structure's symmetry forbids.", "Where the asymmetry is near 1, the signs and Vzz's axis say little.", "The remaining notes are on the crystal's structure and ground state.", "In our tests on oxides, the gap in r²SCAN with a U missed measured ones by 0.5 eV on average, and was about as often too wide as too narrow.", "r²SCAN+U can choose the wrong magnetic order, or give one to a crystal that really has none."], "caution": "The crystal's structure or ground state is in some doubt; see the notes after the results.", "structure": {"cell": {"a": 5.125, "b": 5.17, "c": 5.452, "alpha": 64.54, "beta": 62.16, "gamma": 60.52}, "sites": [["Ni", "1a", 0, 0, 0], ["Mn", "1a", 0.2953, 0.2949, 0.1045], ["Mn", "1a", 0.7938, 0.7975, 0.6083], ["Sn", "1a", 0.4953, 0.5005, 0.4967], ["O", "1a", 0.0957, 0.3987, 0.8289], ["O", "1a", 0.176, 0.8916, 0.3312], ["O", "1a", 0.4187, 0.7098, 0.7952], ["O", "1a", 0.5737, 0.2081, 0.2957], ["O", "1a", 0.6876, 0.0957, 0.8051], ["O", "1a", 0.9026, 0.5869, 0.3128]], "relaxed_in": "r²SCAN+U (U = 2.4 eV on Ni and 1.7 eV on Mn)", "starting_structure": "a calculated one from the Alexandria database"}, "values": {"sites": {"Sn": {"isomer_shift_mm_per_s": 0.31, "quadrupole_splitting_mm_per_s": -0.4, "Vzz_1e21_V_per_m2": 4.36, "asymmetry": 0.83, "Vzz_axis": "at 79° to its shortest bond (to O)", "contact_hyperfine_field_T": null}}}, "ground_state": {"method": "r²SCAN+U", "program": "dft", "energy_above_hull_meV_per_atom": 69, "magnetic_order": "ferrimagnetic"}, "notes_on_the_results": {"notes": ["At Sn the calculation gives a contact hyperfine field of +33.6 T, counted as positive along the crystal's net spin moment.", "By Löwdin's projections, Sn's valence shell holds 0.87 s and 1.52 p electrons, of which the p orbital along the axis of Vzz holds 0.50 electrons, and the two across it 0.51 each on average. These counts move charge from anions to cations, so they compare only between sites with like neighbours, and to about 0.03 electron. In our tests an imbalance of under 0.2 electron followed the gradient poorly. In a few test crystals an s electron was worth about +3.6 mm/s of shift, and a p electron −0.4.", "The remaining notes are on the crystal's structure and ground state.", "The electrons with a U may settle in several states, and this is the lowest that a search found in this cell."]}, "run_times": {"this_property": ["r²SCAN single point (10 atoms, 100 k-points, spin-polarised): 58 s on 4 vCPUs (AMD EPYC).", "r²SCAN single point, 2 runs (10 atoms, 392 k-points, spin-polarised): 52 s each on 16 vCPUs (AMD EPYC).", "r²SCAN single point with electric field gradients (10 atoms, 392 k-points, spin-polarised): 59 s on 16 vCPUs (AMD EPYC).", "Together these used 47 vCPU-minutes."]}}